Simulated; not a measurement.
{"formula": "Rh3Zn3Ga", "space_group": "Cmmm", "property": "plasma frequency and Fermi velocity", "method": {"name": "r²SCAN", "program": "The DFT code and BoltzTraP2 26.3.1", "known_error": "In our tests on 28 metals, its plasma frequencies missed the measured ones by 13% in the median and were mostly too high, most of all in the magnets Fe and FeSn, at 1.7 and 2.6 times the measured."}, "notes": ["BoltzTraP2 interpolated the bands from 3148 irreducible k-points. The sums over the Fermi surface are at 300 K, without spin–orbit coupling. The plasma frequency is Drude's, unscreened. All electrons are taken to have one mean free path λ, which isn't calculated. Correlations that make electrons heavier are left out."], "values": {"plasma_frequency_eV": 5.12, "rms_fermi_velocity_1e5_m_per_s": 7.24, "resistivity_times_mean_free_path_1e-16_ohm_m2": 14.4, "lowest_plasma_frequency_eV": 4.91, "highest_plasma_frequency_eV": 5.49, "resistivity_times_mean_free_path_along_best_axis_1e-16_ohm_m2": 12.2, "resistivity_times_mean_free_path_along_worst_axis_1e-16_ohm_m2": 16.0}, "structure": {"cell": {"a": 8.284, "b": 8.43, "c": 5.846}, "sites": [["Rh", "4k", 0, 0, 0.2474], ["Rh", "8m", 0.25, 0.25, 0.2523], ["Zn", "4g", 0.2616, 0, 0], ["Zn", "4h", 0.2638, 0, 0.5], ["Zn", "4i", 0, 0.2616, 0], ["Ga", "4j", 0, 0.2452, 0.5]], "relaxed_in": "r²SCAN", "starting_structure": "a calculated one from the Alexandria database"}, "ground_state": {"method": "r²SCAN", "program": "dft", "energy_above_hull_meV_per_atom": 64, "magnetic_order": "none"}, "notes_on_the_results": {"notes": ["The plasma frequency is 5.49 eV along c, 4.94 along b and 4.91 along a, with a root mean square of 5.12. On their own k-mesh, these sums have 0.28 states per eV and atom at the Fermi level.", "The resistivity times λ is 12.2 × 10⁻¹⁶ Ω m² along c, 15.5 along b and 16.0 along a, with a harmonic mean of 14.4."]}, "run_times": {"this_property": ["r²SCAN single point with band energies, 11 runs (14 atoms, 240 k-points): from 9 s (bands at 75 k-points) to 85 s (bands at 1,136 k-points) on 16 vCPUs, summing to 5.0 min.", "BoltzTraP2, band interpolation and Boltzmann transport, 5 runs (14 atoms, 6 bands): from 11 s (1,136 irreducible k-points) to 2.2 min (3,148 irreducible k-points) on 4 vCPUs, summing to 3.2 min.", "Together these used 93 vCPU-minutes."]}}